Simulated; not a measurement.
{"formula": "InCrF6", "space_group": "C2/m", "property": "magnetocrystalline anisotropy and orbital moments", "method": {"name": "r²SCAN with spin–orbit coupling, in the projected form, by second variation", "program": "dft", "known_error": "On insulators with first-row d³ or high-spin d⁵ ions in our tests, it missed the measured anisotropy by up to 0.35 meV per magnetic atom. On eight of those in the DFT code, second variation missed by up to 0.13 meV, which was half of that crystal's measured value, and gave the wrong sign for one with a tiny anisotropy. r²SCAN has no unique form for spins that can tilt. On 60 random magnets with small cells, in the DFT code but with older PAW data and coarser k-meshes, the spin–orbit part in its multicollinear form, which we trust less, differed from the projected form's by a median of 21%, and had the other sign for 6. In the projected form, second variation came within 10% of self-consistent runs for 56 of the 58 of those that had both."}, "notes": ["These values belong to the calculated collinear order, which may well not be the real one, and another order would have others.", "The anisotropy field is 2K/M, the magnetic hardness is √(K/μ₀M²), and the bound on the energy product is for a coercivity as large as that field.", "The anisotropy is for 0 K, and includes the dipolar energy. We haven't tested the orbital moments against measurements.", "The remaining notes are on the crystal's structure and ground state.", "In our tests on five chlorides and bromides, the gap in r²SCAN with a U was up to 1.5 eV too narrow. We have tested no fluoride, whose gap may be several eV too narrow.", "r²SCAN+U+rVV10 can choose the wrong magnetic order, or give one to a crystal that really has none."], "caution": "Some of these results are doubtful; see the notes after them.", "values": {"anisotropy_constant_MJ_per_m3": 0.1, "anisotropy_energy_meV_per_magnetic_atom": 0.064, "easy_axis": "b", "hard_axis": "[0.80 0 1]", "direction_is_clear_of_the_known_error": false, "anisotropy_field_T": 0.74, "magnetic_hardness_parameter": 1.03, "bound_on_the_energy_product_kJ_per_m3": 24, "spin_magnetisation_T": 0.35, "orbital_moments_μB": {"spins along b": {"Cr": -0.028}, "spins along [1 0 −0.72]": {"Cr": -0.026}}}, "structure": {"cell": {"a": 5.073, "b": 8.087, "c": 5.015, "beta": 102.94}, "sites": [["In", "2a", 0, 0, 0], ["Cr", "2d", 0, 0.5, 0.5], ["F", "4i", 0.2416, 0, 0.7208], ["F", "8j", 0.2192, 0.345, 0.7449]], "relaxed_in": "r²SCAN+U+rVV10 (U = 1 eV on Cr)", "starting_structure": "a calculated one from the Alexandria database"}, "ground_state": {"method": "r²SCAN+U+rVV10", "program": "dft", "energy_above_hull_meV_per_atom": 66, "magnetic_order": "ferromagnetic", "kind_of_order_is_decided_in_this_method": false}, "notes_on_the_results": {"notes": ["Spin–orbit coupling is added to the collinear state by second variation. In r²SCAN the spin moments within atomic spheres are Cr 2.39 μB. This calculation leaves out the U, so its moments and gap differ from the ground state's. Without spin–orbit coupling, and on a rough k-mesh, the gap is about 3.2 eV.", "The easiest direction comes out as b. Spins along [1 0 −0.72] cost 0.064 meV per magnetic atom more, and along [0.80 0 1], the hardest, 0.103. The barrier between the first two is K = 0.102 MJ/m³. In our tests on insulators semilocal functionals have missed by as much as this K, so which direction is easiest is in some doubt.", "In meV per magnetic atom, the energy along [1 0 −0.72] less that along b is made of +0.065 from spin–orbit coupling in second variation and −0.001 from the dipolar fields between the atoms (without a sample's shape). Half the change in each element's spin–orbit energy is In +0.004, Cr +0.058, F +0.003. That splits what two elements cause together equally between them, and would add up to the first part if second order were exact.", "Orbital moments are means over a site's atoms, projected on orthogonalised (Löwdin) atomic orbitals, in second variation, and positive where parallel to the atom's spin.", "The dipolar part is summed over the spin density of the run without spin–orbit coupling. It leaves out each atom's field on itself, taking an atom to be all the points that lie nearest to it. With touching spheres as the atoms, it would be +0.004 meV per magnetic atom, in place of −0.001.", "In its projected form, r²SCAN sees the spin density only along the direction that is being tested, so a tilt of the spins away from that direction has no exchange field.", "The finest k-mesh has 768 points, with a smearing of 0.05 eV. The directions are compared by their free energies at that smearing. The PAW data and the cutoff, of 627 eV, are the defaults of the DFT code.", "The remaining notes are on the crystal's structure and ground state.", "Another structure of this formula, one from Alexandria in space group R-3, lies 65 meV per atom below the crystal.", "The magnetic order is undecided, since the lowest states are too close to rank with confidence."]}, "run_times": {"this_property": ["r²SCAN single point (8 atoms, 96 k-points, spin-polarised): 12 s on 4 vCPUs (Intel Xeon).", "NumPy and SciPy, dipolar sum over the spin density: 6 s on 4 vCPUs (Intel Xeon).", "r²SCAN single point with force-theorem magnetic anisotropy, continued from the converged state (8 atoms, 96 k-points, 768-point k-mesh for the non-self-consistent bands, spin-polarised): 93 s on 4 vCPUs (Intel Xeon).", "Together these used 7.4 vCPU-minutes."]}}